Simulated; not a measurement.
{"formula": "BaPtAuAs2", "space_group": "P4/nmm", "property": "plasma frequency and Fermi velocity", "method": {"name": "r²SCAN", "program": "The DFT code and BoltzTraP2 26.3.1", "known_error": "In our tests on 28 metals, its plasma frequencies missed the measured ones by 13% in the median and were mostly too high, most of all in the magnets Fe and FeSn, at 1.7 and 2.6 times the measured."}, "notes": ["BoltzTraP2 interpolated the bands from 1560 irreducible k-points. The sums over the Fermi surface are at 300 K, without spin–orbit coupling. The plasma frequency is Drude's, unscreened. All electrons are taken to have one mean free path λ, which isn't calculated. Correlations that make electrons heavier are left out."], "values": {"plasma_frequency_eV": 3.87, "rms_fermi_velocity_1e5_m_per_s": 7.0, "resistivity_times_mean_free_path_1e-16_ohm_m2": 24.1, "lowest_plasma_frequency_eV": 2.66, "highest_plasma_frequency_eV": 4.35, "resistivity_times_mean_free_path_along_best_axis_1e-16_ohm_m2": 19.3, "resistivity_times_mean_free_path_along_worst_axis_1e-16_ohm_m2": 48.0}, "structure": {"origin_choice": 2, "cell": {"a": 4.621, "c": 10.273}, "sites": [["Ba", "2c", 0.25, 0.25, 0.2539], ["Pt", "2c", 0.25, 0.25, 0.6084], ["Au", "2a", 0.75, 0.25, 0], ["As", "2b", 0.75, 0.25, 0.5], ["As", "2c", 0.25, 0.25, 0.8556]], "relaxed_in": "r²SCAN", "starting_structure": "a calculated one from the Open Quantum Materials Database"}, "ground_state": {"method": "r²SCAN", "program": "dft", "energy_above_hull_meV_per_atom": 77, "magnetic_order": "none"}, "notes_on_the_results": {"notes": ["The plasma frequency is 4.35 eV in the ab plane and 2.66 along c, with a root mean square of 3.87. On their own k-mesh, these sums have 0.26 states per eV and atom at the Fermi level.", "The resistivity times λ is 19.3 × 10⁻¹⁶ Ω m² in the ab plane and 48.0 along c, with a harmonic mean of 24.1."]}, "run_times": {"this_property": ["r²SCAN single point with band energies (10 atoms, 196 k-points, bands at 50 k-points): 24 s on 4 vCPUs (AMD EPYC).", "r²SCAN single point with band energies, 9 runs (10 atoms, 196 k-points): from 11 s (bands at 243 k-points) to 34 s (bands at 780 k-points) on 16 vCPUs (AMD EPYC), summing to 3.6 min.", "BoltzTraP2, band interpolation and Boltzmann transport, 5 runs (10 atoms): from 6 s (5 bands, 243 irreducible k-points) to 24 s (5 bands, 1,560 irreducible k-points) on 4 vCPUs (AMD EPYC), summing to 53 s.", "Together these used 63 vCPU-minutes."]}}